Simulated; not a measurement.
{"formula": "Al2SbAs", "space_group": "I-42d", "property": "point defect", "of": {"defect": "C on As's site"}, "method": {"name": "HSE06 supercell at one k-point, with the atoms held where r²SCAN+rVV10 left them after a search in PBEsol, and corrected for its size", "program": "VASP 6.6.1, with our DFT code for the band gap and the permittivities, and pydefect 0.10.1 for the correction", "known_error": "Only two deep acceptors' levels were checked, which were 0.06 and 0.13 eV deeper than measured."}, "notes": ["Charges from +1 to −1 were calculated, in a supercell of 48 atoms whose images lie 11.1 Å apart. There, at one mean-value k-point, away from Γ, VASP relaxed eight defect structures with PBEsol, and then, with r²SCAN+rVV10, the best at each charge that the defect held. A relaxation stops, often at its first step in the second functional, once it is predicted to gain under 4 meV more in the first or 8 meV in the second, and that gain is counted. One that runs out of steps may have up to 50 meV left. The size correction (after Kumagai and Oba) uses a static permittivity of 11.0 to 11.1 by axis.", "Only the nearest neighbours are listed, so longer bonds may be left out.", "A shallow level's depth isn't the hybrid's own, since the model takes its mass and permittivity from the study in r²SCAN.", "The remaining notes are on the crystal's structure and ground state.", "The gap in r²SCAN+rVV10 is typically 20 to 30% too narrow, by our tests.", "With spin–orbit coupling a gap in r²SCAN+rVV10 is usually too narrow, so it needn't be nearer the real one than the gap without."], "caution": "Some of these results are doubtful; see the notes after them.", "structure": {"cell": {"a": 5.914, "c": 11.784}, "sites": [["Al", "8d", 0.2763, 0.25, 0.125], ["Sb", "4a", 0, 0, 0], ["As", "4b", 0, 0, 0.5]], "relaxed_in": "r²SCAN+rVV10", "starting_structure": "a calculated one from the Alexandria database"}, "values": {"host_band_gap_eV": 1.83, "stable_charges": [0, -1], "transition_levels": [{"charges": "0/-1", "above_valence_band_eV": 0.04, "below_conduction_band_eV": 1.79, "kind": "shallow acceptor"}]}, "ground_state": {"method": "r²SCAN+rVV10", "program": "our DFT code", "energy_above_hull_meV_per_atom": 18, "magnetic_order": "none"}, "notes_on_the_results": {"notes": ["VASP then ran HSE06 on two of the defect's structures and on the perfect cell, with the atoms held. Those are the states that were stable in r²SCAN or might become so, and the hybrid hasn't tested any other charge. The valence-band top is the perfect cell's highest level, moved by r²SCAN's step from its k-point to the true top, and the gap of 1.8 eV is HSE06's by our DFT code. These values leave out spin–orbit coupling, which narrows the ground state's gap by 0.14 eV.", "As the Fermi level rises through the gap, the defect's charge goes from 0 to −1. (0/−1) is shallow: no deeper state of its hole was found, and a hydrogen-like model with a calculated band mass of 0.38 free-electron masses binds it by roughly 0.042 eV. No positive state was found to be stable in the gap.", "Counting from the valence-band top, the study from r²SCAN+rVV10's energies, in the same gap, has (0/−1) shallow, about 0.042 eV from the valence-band top by a hydrogen-like model.", "At a charge of −1, it has 4 Al at 2.01 Å, where As had 4 Al at 2.47 Å.", "In HSE06 some of the charge is in a band at a charge of 0, so that state is left out.", "These further numbers aren't settled. A state at a charge of 0 isn't counted, since some of the charge is in a band. If it is counted, then by HSE06's own states, at 0 and −1, (0/−1) lies 0.18 eV above the valence-band top. The energy of so spread a hole depends on the cell. At its one k-point, the perfect crystal's highest filled level lies 0.17 eV below the valence-band top, and the hole gains up to 0.11 eV by exchange with itself."]}, "run_times": {"this_property": ["Our DFT code, r²SCAN single point, 2 runs (8 atoms): 6 s (75 k-points) and 6 s (200 k-points) on 4 vCPUs.", "Our DFT code, r²SCAN single point with band energies, 3 runs (8 atoms): from 7 s (75 k-points, bands at 49 k-points) to 8 s (5×5×5 k-mesh, bands at 4 k-points) on 4 vCPUs, summing to 22 s.", "Our DFT code, HSE06 single point with band energies (8 atoms, 75 k-points, bands at 2 k-points): 37 s on 16 vCPUs (AMD EPYC).", "Our DFT code, r²SCAN DFPT Γ-point phonons, permittivity and Born charges with their ground state (8 atoms, 75 k-points, 7×7×7 k-mesh for the density and further k-points of its own for the field's response): 34 s on 16 vCPUs (AMD EPYC).", "pydefect, finite-size charge corrections, 8 runs: 2 to 4 s each on 4 vCPUs (AMD EPYC), summing to 24 s.", "Its runs, timed or not, include those on the perfect crystal, and the semilocal search for the defect's structures."]}}